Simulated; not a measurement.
{"formula": "CuGeO3", "space_group": "Pmma", "property": "lattice thermal conductivity", "of": {"temperature_K": 600}, "method": {"name": "the phonons' Boltzmann equation with three-phonon, four-phonon and isotope scattering but none by spins, and wave-like tunnelling between branches, on forces from r²SCAN+rVV10", "program": "Our DFT code, phono3py 4.13 and FourPhonon 1.3, with our own scripts for the force constants"}, "notes": ["The conductivity is a mean over directions, for the perfect lattice as it is at 0 K, whether or not that survives to this temperature.", "The force constants were fitted to the forces in 64 randomly displaced supercells, with Born charges found by perturbation theory in our DFT code with PBEsol+U, on the crystal as relaxed in that.", "The forces are those of its antiferromagnetic order at 0 K. Heat that the spins carry is left out, and so is their scattering of phonons. In our test at 300 K, MnF₂, MnO and MnTe, and NiO and Fe₂O₃ with a U, came out at 0.7 to 1.4 times their measured conductivities, but Cr₂O₃ at 3.4 times.", "The strongest bonds set the cubic forces' share, which says little of a loosely held atom.", "The carriers' medians are weighted by the heat that each mode carries, and that of the free path needn't be the product of the other two. These medians follow whichever modes still carry the heat, so more scattering can raise them.", "The carriers' speed along a direction is only its part that way, and the figures that name no direction are of the mean.", "Branches are counted from the lowest at each wavevector.", "The phonons' mesh has 935 wavevectors, and a listed mode's share of the heat is that of all its equivalent wavevectors together. The modes nearest Γ also stand for the longer waves that the mesh misses, so their shares, and those of the lowest frequencies, depend on the mesh. The four-phonon rates are sampled at random, so the lifetime and share of a mode that is scattered mostly that way can be far off.", "Tunnelling between branches is in the conductivity, and is left out of the shares of the heat and of the medians. Tunnelling isn't calculated again for any figure in grains, with one isotope or without four-phonon scattering.", "The grains' walls are taken to scatter every phonon.", "The heat capacity and the diffusivity too are the vibrations' alone.", "Wavevectors q are in the reciprocal axes of the conventional cell.", "The remaining notes are on the crystal's structure and ground state.", "Without a U, the gap in r²SCAN+rVV10 of a compound with moments on an open d shell can be several times too narrow.", "r²SCAN+rVV10 can choose the wrong magnetic order, or give one to a crystal that really has none."], "caution": "Some of these results are doubtful; see the notes after them.", "values": {"conductivity_W_per_m_K": 4.7, "conductivity_by_axis_W_per_m_K": {"a": 2.6, "b": 9.5, "c": 1.9}, "isotopically_pure_conductivity_W_per_m_K": 4.7, "conductivity_in_100_nm_grains_W_per_m_K": 4.0, "lattice_thermal_diffusivity_mm2_per_s": 1.5, "isochoric_heat_capacity_MJ_per_m3_K": 3.22, "heat_carriers": {"median_free_path_nm": 7.1, "median_speed_km_per_s": 2.8, "median_lifetime_ps": 2.0, "percent_of_heat_capacity_that_carries_half_the_heat": 3.2}, "heat_carriers_along_the_best_direction": {"median_speed_km_per_s": 3.1, "median_lifetime_ps": 1.9, "percent_of_heat_capacity_that_carries_half_the_heat": 2.6}, "heat_carriers_along_the_worst_direction": {"median_speed_km_per_s": 1.7, "median_lifetime_ps": 5.9, "percent_of_heat_capacity_that_carries_half_the_heat": 0.31}, "frequency_below_which_heat_is_carried_cm-1": {"50%": 105, "90%": 267}, "percent_of_heat_by_frequency_cm-1": {"0 to 50": 22, "50 to 100": 26, "100 to 150": 21, "150 to 200": 13, "200 to 250": 5, "250 to 300": 4, "300 to 350": 1, "350 to 400": 1, "400 to 450": 1, "450 to 500": 1, "over 500": 4}, "percent_of_heat_by_branch": {"1": 10, "2": 18, "3": 12, "4": 9, "5": 12, "6": 8, "7 to 30": 32}, "modes_that_carry_the_most_heat": [{"branch": 2, "at": "q = (1/5, 0, 0)", "equivalent_wavevectors": 2, "frequency_cm-1": 23, "speed_km_per_s": 2.8, "lifetime_ps": 65, "percent_of_heat": 2.0}, {"branch": 2, "at": "q = (0, 0, 1/11)", "equivalent_wavevectors": 2, "frequency_cm-1": 16, "speed_km_per_s": 2.5, "lifetime_ps": 110, "percent_of_heat": 2.0}, {"branch": 2, "at": "q = (0, 1/17, 0)", "equivalent_wavevectors": 2, "frequency_cm-1": 19, "speed_km_per_s": 3.1, "lifetime_ps": 60, "percent_of_heat": 1.8}, {"branch": 3, "at": "q = (0, 1/17, 1/11)", "equivalent_wavevectors": 4, "frequency_cm-1": 57, "speed_km_per_s": 7.3, "lifetime_ps": 5.6, "percent_of_heat": 1.6}, {"branch": 2, "at": "q = (1/5, 0, 1/11)", "equivalent_wavevectors": 4, "frequency_cm-1": 28, "speed_km_per_s": 2.6, "lifetime_ps": 35, "percent_of_heat": 1.4}, {"branch": 4, "at": "q = (1/5, 1/17, 1/11)", "equivalent_wavevectors": 8, "frequency_cm-1": 62, "speed_km_per_s": 5.6, "lifetime_ps": 3.8, "percent_of_heat": 1.3}, {"branch": 3, "at": "q = (0, 1/17, 0)", "equivalent_wavevectors": 2, "frequency_cm-1": 53, "speed_km_per_s": 7.7, "lifetime_ps": 6.4, "percent_of_heat": 1.2}, {"branch": 1, "at": "q = (0, 1/17, 0)", "equivalent_wavevectors": 2, "frequency_cm-1": 17, "speed_km_per_s": 2.4, "lifetime_ps": 63, "percent_of_heat": 1.1}], "heat_capacity_weighted_anharmonic_linewidth_percent_of_frequency": 4.2, "cubic_forces_at_classical_thermal_displacements_percent_of_harmonic": 23, "four_phonon_percent_of_heat_carrying_phonons_scattering": 25, "tunnelling_percent_of_conductivity": 8}, "structure": {"cell": {"a": 8.23, "b": 2.947, "c": 4.819}, "sites": [["Cu", "2a", 0, 0, 0], ["Ge", "2f", 0.25, 0.5, 0.4337], ["O", "2e", 0.25, 0, 0.6403], ["O", "4j", 0.0776, 0.5, 0.2222]], "relaxed_in": "r²SCAN+rVV10", "starting_structure": "a measured one from the Crystallography Open Database"}, "ground_state": {"method": "r²SCAN+rVV10", "program": "our DFT code", "energy_above_hull_meV_per_atom": 61, "magnetic_order": "antiferromagnetic"}, "notes_on_the_results": {"notes": ["The conductivity would be 46% higher without four-phonon scattering, and 4% lower in the relaxation-time approximation.", "Our own correction for the longest sound waves, which phono3py's mesh samples poorly, gives 7% of the conductivity.", "At 600 K its phonons are strongly damped. Heat then also shifts their frequencies, which is left out, and can change the value by a third or more.", "A separate calculation of its harmonic spectrum, by frozen waves, found no imaginary mode at its own wavevectors.", "The remaining notes are on the crystal's structure and ground state.", "An estimate puts this formula's other structure higher. It rests on a stored DFT result in VASP's r²SCAN+rVV10, shifted by a fit to the scale of our DFT code's r²SCAN+rVV10. Only the shift depends on a structure that a learned potential relaxed."], "on_the_method": {"known_error": "In our test of r²SCAN near 300 K on 7 crystals with such strongly damped phonons, it was typically a factor of 1.4 from the measured value, and mostly too low. None of those was a metal or a magnet, or held hydrogen."}}, "run_times": {"this_property": ["Drawing of randomly displaced supercells: 2 s on 4 vCPUs (Intel Xeon).", "Our DFT code, r²SCAN+rVV10 single point, 68 runs (spin-polarised): from 78 s (80 atoms, 2×2×2 k-mesh) to 9.8 min (100 atoms, 12 k-points) on 16 vCPUs, summing to 3.4 h.", "Our DFT code, PBEsol+U single point, 4 runs (20 atoms, spin-polarised): from 10 s (24 k-points, light settings) to 36 s (54 k-points) on 4 vCPUs, summing to 75 s.", "Our DFT code, PBEsol+U search for the lowest filling of the orbitals, 2 runs (20 atoms, 12 k-points, spin-polarised, light settings): 7 to 9 s each on 4 vCPUs.", "Our DFT code, PBEsol+U relaxation, 2 runs (20 atoms, spin-polarised): 41 s (180 k-points, 2 steps) and 2.3 min (54 k-points, 11 steps) on 16 vCPUs (Intel Xeon).", "Our DFT code, PBEsol+U single point with band energies, 3 runs (20 atoms, 180 k-points, spin-polarised): from 9 s (bands at 6 k-points) to 19 s (bands at 22 k-points) on 16 vCPUs (AMD EPYC), summing to 44 s.", "Our DFT code, PBEsol+U DFPT permittivity and Born charges with their ground state (20 atoms, 72 k-points, 288-point k-mesh for the field's response in a reduced basis, spin-polarised): 3.2 min on 16 vCPUs (AMD EPYC).", "phono3py and FourPhonon, phonon Boltzmann transport with three-phonon scattering and randomly sampled four-phonon processes, after a fit of force constants to given forces (10 atoms, 935 three-phonon q-points): 3.1 min on 16 vCPUs (AMD EPYC).", "Together these used 57 vCPU-hours."]}}